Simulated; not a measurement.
{"formula": "In3GaP4", "space_group": "P-43m", "property": "core-level binding energy in X-ray photoemission", "of": {"line": "P 2p3/2"}, "method": {"name": "HSE06 without the valence electrons' spin–orbit coupling, with a core electron taken out of one atom in a supercell of 32 atoms, and the valence electrons relaxed (ΔSCF)", "program": "dft", "known_error": "In our tests without moments, this calculation in HSE06 missed 25 measured lines of B to Ti by 0.45 eV on average, mostly on the low side."}, "notes": ["The hole leaves the supercell charged. The DFT code adds 0.23 eV for its periodic images, with the electrons' permittivity of 9.7 that it gives in r²SCAN.", "Counted from the valence band's top, an energy tells as much of that top as of the atom's charge, and a spectrum that is counted from the Fermi level would lie higher.", "The energies are the calculation's own, with no measured line to set their scale. In the supercell, the DFT code's search for a lower state of the electrons was off. Satellites, vibrations and surfaces are left out.", "The remaining notes are on the crystal's structure and ground state.", "The gap in r²SCAN is typically 20 to 30% too narrow, by our tests."], "values": {"binding_energy_from_the_valence_band_top_eV": 127.75, "counted_from": "the valence band's top"}, "structure": {"cell": {"a": 5.792}, "sites": [["In", "3c", 0, 0.5, 0.5], ["Ga", "1a", 0, 0, 0], ["P", "4e", 0.2388, 0.2388, 0.2388]], "relaxed_in": "r²SCAN", "starting_structure": "a calculated one from the Alexandria database"}, "ground_state": {"method": "r²SCAN", "program": "dft", "energy_above_hull_meV_per_atom": 19, "magnetic_order": "none"}, "notes_on_the_results": {"notes": ["The same calculation in plain r²SCAN gives 129.81 eV. Part of that difference is the core's own, and alike in all of the element's crystals."]}, "run_times": {"this_property": ["HSE06 single point (8 atoms, 32 k-points): 10 s on 16 vCPUs (AMD EPYC).", "r²SCAN DFPT permittivity and Born charges with their ground state (8 atoms, 5×5×5 k-mesh, 8×8×8 k-mesh for the density and further k-points of its own for the field's response): 47 s on 4 vCPUs (AMD EPYC).", "pydefect, image-charge correction: 2 s on 4 vCPUs (AMD EPYC).", "HSE06 ΔSCF core-level binding energy from a ground state and a spin-polarised core-hole run (32 atoms, 2×2×2 k-mesh): 6.8 min on 16 vCPUs (AMD EPYC).", "r²SCAN single point (8 atoms, 32 k-points): 6 s on 4 vCPUs (AMD EPYC).", "r²SCAN ΔSCF core-level binding energy from a ground state and a spin-polarised core-hole run (32 atoms, 2×2×2 k-mesh): 22 s on 16 vCPUs (AMD EPYC).", "Together these used 2.0 vCPU-hours."]}}